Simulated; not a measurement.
{"step": "CH3CCH* → CH3CC* + H*", "face": "CsCl-type RuSi(110)", "about": "Part of a network of reactions for the thermal atomic layer deposition of RuSi on itself. The slab was cut from the crystal at rev-vdW-DF2's lattice (a = 2.931 Å), and is 6.3 Å thick, with its lowest 50% of atoms held and Ru and Si outermost. In rev-vdW-DF2 it had the lowest surface energy of 8 endings of 5 low-index faces that aren't polar, each in its smallest cell, at chemical potentials midway between those of the film's equilibria with its two neighbouring solids. In rev-vdW-DF2's tests of this slab with Cl, CO and an adatom, a finer k-mesh than the energies' moved an energy of adsorption by up to 0.03 eV (1.5%), a wider cell (where the site was the same) by 0.02 eV (1.1%), and more held layers by 0.04 eV (2.2%), where the percentages are of those energies' mean size. The film is taken to be this form of the crystal, though it may grow in another, or be amorphous.", "method": "Plane-wave PAW DFT in our DFT code. rev-vdW-DF2 made the structures and vibrations, from starts that learned potentials proposed, and r²SCAN+rVV10, optB88-vdW and RPBE are single points on those structures. optB88-vdW is close kin to rev-vdW-DF2, so their agreement shows little, and RPBE has no dispersion, so it binds large fragments too weakly. A star marks what is adsorbed. Each fragment is alone in its cell on a clean face, where a film that grows is crowded and rough. Energies are electronic, with no zero-point energy unless they say so. The slab is Ru32Si32, with its lowest 32 atoms held, in a cell of 0.97 nm² by 22.5 Å, with a dipole correction. Its k-mesh is 2×2 shifted for structures and 3×3 for energies, which are extrapolated from a Gaussian smearing of 0.2 eV. Each energy had a search for lower electronic states. rev-vdW-DF2's also tested for a magnet, and the other methods have spin only where it found one. Wavenumbers are with the slab held still, so by the reduced mass the stretch of a bond to one of its atoms is too low, by up to about half where that atom is much the lighter. Reactants and products are each at their lowest found, and apart, from runs that aren't among those timed here. Free molecules and solids were relaxed in rev-vdW-DF2 too, in cells and meshes of their own, and each method has one cutoff for them and the slab. Atoms count as bonded within 1.22 times the sum of their covalent radii plus 0.1 Å, and hollows of different stacking aren't told apart.", "search": "The learned potential PET-MAD began 18 scans and 40 guesses with the bonds half made, and refined the lowest, which it also tried at 24 other places. Another learned potential climbed from 32 copies of the lowest tops. DFT tried 3 of the lowest paths, and a lower one may exist. Moves between sites and conformers are taken to be faster than the step. One calculator jumped between all these structures, which is the likely cause of any warning on its trajectory's energy.", "known_errors": ["Against 15 barriers of small molecules on Ru, Rh, Ir and NiAl, derived from measurements (three are those of functionals that match molecular beams, one of them RPBE), the mean absolute error was 0.41 eV (46% of the mean size) in rev-vdW-DF2, 0.50 (55%) in r²SCAN+rVV10, 0.35 (39%) in optB88-vdW and 0.16 (18%) in RPBE. On average rev-vdW-DF2 put the 7 from the gas 0.56 eV (77%) too low, the 5 splittings on the surface 0.29 eV (31%) too low and the 3 recombinations 0.28 eV (22%) too high. In rev-vdW-DF2, 29 differences between them of over 0.2 eV (0.87 on average) were 58% off, and 86% had the right sign. So rev-vdW-DF2 missed our pass mark (0.2 eV and 25%, with differences under 50% off and 85% right in sign). RPBE met it. Trends between faces are barely tested. No measured case had a halogen, a precursor or a large ligand, or was on Mo or a silicide.", "A random 162 steps were searched again on PET-MAD alone, about three times as hard and from another seed. In rev-vdW-DF2 its top was over 0.1 eV lower (about 14% of a typical barrier) in 24, and that much higher in 11. Only 10 of the lower ones were converged saddles that lead to the products, and those were at most 0.5 eV lower.", "As a test of the program alone, VASP made r²SCAN+rVV10 single points on the same structures for 1099 steps of smaller fragments without spin. Its barriers differed from our DFT code's by a mean 0.004 eV (0.6% of their mean size), and by at most 0.03."], "outcome": "The top is a saddle that was converged on DFT's forces, with a negative curvature along its mode. DFT relaxations from its two sides gave the structures before and after it. Those could stop at 0.05 eV/Å, so either may be a shelf and no true minimum.", "top_above_the_reactants_eV": {"rev-vdW-DF2": 0.9, "r²SCAN+rVV10": 0.91, "optB88-vdW": 0.99, "RPBE": 0.95, "range": "0.09 eV, 10% of their mean size (0.09 eV without RPBE)"}, "top_above_the_free_molecule_eV": {"rev-vdW-DF2": -0.88, "r²SCAN+rVV10": -0.98, "optB88-vdW": -0.7, "RPBE": 0.11, "range": "1.09 eV, 163% of their mean size (0.28 eV without RPBE)", "signs": "differ, but only by RPBE's"}, "reaction_energy_eV": {"rev-vdW-DF2": 0.27, "r²SCAN+rVV10": 0.22, "optB88-vdW": 0.32, "RPBE": 0.33, "range": "0.11 eV, 39% of their mean size (0.10 eV without RPBE)", "signs": "agree"}, "rates": {"about": "By transition-state theory, at kT/h over the highest in free energy of the top and the two sides, with no tunnelling, diffusion or count of equivalent paths. Where two fragments meet, a constant is per site, and is to be multiplied by both coverages. The adsorbate's atoms vibrate harmonically on a rigid slab, with imaginary modes and those under 50 cm⁻¹ raised to that, which understates the entropy of what is loosely bound.", "°C": [200, 300, 400], "forward": {"rev-vdW-DF2_zero_point_change_to_the_top_eV": -0.16, "rev-vdW-DF2_prefactor_over_the_top_at_300_°C_per_s": "2.8e+13", "log10_rate_constant_per_s": {"rev-vdW-DF2": [5.4, 6.9, 8.0], "r²SCAN+rVV10": [5.4, 6.8, 7.9], "optB88-vdW": [4.5, 6.2, 7.3], "RPBE": [5.0, 6.5, 7.6], "range": [0.9, 0.7, 0.7], "range_without_RPBE": [0.9, 0.7, 0.7]}}, "backward": {"rev-vdW-DF2_zero_point_change_to_the_top_eV": -0.02, "rev-vdW-DF2_prefactor_over_the_top_at_300_°C_per_s": "5.2e+12", "log10_rate_constant_per_s": {"rev-vdW-DF2": [6.1, 7.3, 8.1], "r²SCAN+rVV10": [5.5, 6.8, 7.7], "optB88-vdW": [5.8, 7.0, 7.9], "RPBE": [6.3, 7.4, 8.2], "range": [0.8, 0.6, 0.5], "range_without_RPBE": [0.6, 0.5, 0.4]}}, "from_the_gas": {"about": "Of an ideal gas that is trapped at every collision, and then either leaves or takes this step, on 15 sites a nm².", "collisions_per_site_and_s_at_10_Pa": [13000.0, 12000.0, 11000.0], "log10_chance_per_collision": {"rev-vdW-DF2": [0.0, 0.0, 0.0], "r²SCAN+rVV10": [0.0, 0.0, 0.0], "optB88-vdW": [0.0, 0.0, 0.0], "RPBE": [-4.4, -4.2, -4.1], "range": [4.4, 4.2, 4.1], "range_without_RPBE": [0.0, 0.0, 0.0]}}}, "in_rev-vdW-DF2": {"apart": {"CH3CCH*": "C to 1 Ru and 1 Si; C to 2 Ru", "CH3CC*": "C to 2 Ru and 1 Si; C to 2 Ru", "H*": "H to 1 Ru"}, "along_the_path": {"before": {"eV_against_the_top_on_the_structures_mesh": -0.89, "parting_C1–H2_Å": 1.1, "bonded": "C to 1 Ru and 1 Si; C to 2 Ru"}, "top": {"eV_against_the_top_on_the_structures_mesh": 0.0, "parting_C1–H2_Å": 1.57, "bonded": "C to 2 Ru and 1 Si; H to 1 Ru; C to 1 Ru"}, "after": {"eV_against_the_top_on_the_structures_mesh": -0.37, "parting_C1–H2_Å": 2.6, "bonded": "C to 2 Ru and 1 Si; H to 1 Ru; C to 1 Ru"}}, "at_the_top": {"bonds_to_the_slab_Å": {"C1–Si(s)": [1.87], "C1–Ru(s)": [2.12, 2.18], "H2–Ru(s)": [1.68], "C3–Ru(s)": [1.98]}, "own_bonds_Å": {"C1–C3": 1.37, "C3–C4": 1.47, "C4–H5": 1.1, "C4–H6": 1.11, "C4–H7": 1.1}, "bader_charge_e": -0.91, "bader_charges_e": {"C1": -0.89, "H2": -0.03, "C3": -0.18, "C4": 0.05, "H5": 0.04, "H6": 0.05, "H7": 0.04}, "work_function_eV": {"clean": 5.14, "with_it": 4.34}, "d_band_centre_of_the_bonded_atoms_when_clean_eV": -1.33, "largest_move_of_a_slab_atom_Å": 0.3, "wavenumbers_cm-1": "825i 58 97 141 312 356 389 467 531 631 916 938 1031 1318 1398 1411 1465 1742 2905 2954 3041", "structure_Å": "C1 0.00 0.00 1.18; H2 1.37 0.62 1.61; C3 -0.20 -1.18 1.84; C4 -0.43 -1.61 3.23; H5 -0.47 -2.70 3.32; H6 -1.39 -1.18 3.57; H7 0.35 -1.20 3.89; Si(s) -1.21 0.86 0.04; Ru(s) -0.03 -1.81 -0.03; Ru(s) 1.63 0.56 -0.05"}}, "notes": ["No barrier was sought between the gas and its adsorbed state."], "run_times": ["a search for a fragment's poses with the learned potential PET-MAD (71 atoms): 387 s on 16 vCPUs (AMD EPYC).", "a search for a step's saddles with the learned potential PET-MAD (71 atoms): 600 s on 16 vCPUs (AMD EPYC).", "rev-vdW-DF2 search for a saddle and its ends in our DFT code, with the learned potential PET-MAD choosing the steps (71 atoms): 585 s on 16 vCPUs (AMD EPYC).", "rev-vdW-DF2 relaxation of a slab in our DFT code (64 atoms): 22 s on 16 vCPUs (AMD EPYC).", "rev-vdW-DF2 single point on a slab in our DFT code, with a search for lower electronic states, 3 runs (64 to 71 atoms): 13 to 161 s each on 16 vCPUs (AMD EPYC).", "r²SCAN+rVV10 single point on a slab in our DFT code, with a search for lower electronic states, 2 runs (64 to 71 atoms): 57 to 102 s each on 16 vCPUs (AMD EPYC).", "optB88-vdW single point on a slab in our DFT code, with a search for lower electronic states, 2 runs (64 to 71 atoms): 25 to 35 s each on 16 vCPUs (AMD EPYC).", "RPBE single point on a slab in our DFT code, with a search for lower electronic states, 2 runs (64 to 71 atoms): 15 to 41 s each on 16 vCPUs (AMD EPYC, Intel Xeon).", "searches for saddles and their ends with a learned potential, and not DFT (71 atoms): 20 s on one shared H100.", "rev-vdW-DF2 force constants of an adsorbate by finite differences in our DFT code, 2 runs (71 atoms): 157 to 210 s each on 16 vCPUs (AMD EPYC)."]}